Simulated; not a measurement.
{"formula": "La2Ce3YN6", "space_group": "C2/m", "property": "electric field gradients and quadrupole couplings", "method": {"name": "r²SCAN", "program": "dft", "known_error": "In our tests on 74 crystals, none a known magnet or with a U, 83 quadrupole couplings lay typically 10% from the measured ones, but small ones can be far off, and in four salts with nearly degenerate d orbitals Fe's Mössbauer splittings were mostly 1.6 to 3 times too large."}, "notes": ["The gradients are for atoms at rest. Vzz is the tensor's principal value of largest size. A coupling is the size of eQVzz/h, for the isotope's tabulated quadrupole moment Q (Stone, IAEA, INDC(NDS)-0833, 2021). A site's number counts its element's sites in the structure's order.", "Spin–orbit coupling is left out, which can move the gradients at and beside Ce. In our tests it moved some heavy elements' by next to nothing, and Bi's in Bi₂Se₃ by over half.", "The gradients are those of the magnetic state, whose order, uneven filling of the orbitals or slight distortion can give a site a gradient or an asymmetry that the structure's symmetry forbids. Where it makes a site's atoms differ, the largest is given. An NQR line leaves out the hyperfine field of that order, which would split it.", "The remaining notes are on the crystal's structure and ground state.", "r²SCAN leaves the 4f electron of trivalent Ce at the Fermi level, which can make an insulator a metal. A partly filled 4f shell has several states in r²SCAN, and a calculation can end in one that is up to 0.1 eV per atom above the lowest.", "r²SCAN can give a metal moments that are too large, or that the real one lacks, and can choose the wrong order."], "caution": "Some of these results are doubtful; see the notes after them.", "structure": {"cell": {"a": 6.271, "b": 10.868, "c": 6.253, "beta": 109.47}, "sites": [["La", "4g", 0, 0.167, 0], ["Ce", "2c", 0, 0, 0.5], ["Ce", "4h", 0, 0.3355, 0.5], ["Y", "2b", 0, 0.5, 0], ["N", "4i", 0.268, 0, 0.2609], ["N", "8j", 0.2454, 0.341, 0.2587]], "relaxed_in": "r²SCAN", "starting_structure": "a calculated one from the Alexandria database"}, "values": {"sites": {"La": {"Vzz_1e21_V_per_m2": -1.66, "asymmetry": 0.2, "isotope": "139La", "quadrupole_coupling_size_MHz": 8.29, "highest_NQR_line_MHz": 1.77}, "Ce1": {"Vzz_1e21_V_per_m2": null}, "Ce2": {"Vzz_1e21_V_per_m2": null}, "Y": {"Vzz_1e21_V_per_m2": -2.39, "asymmetry": 0.26}, "N1": {"Vzz_1e21_V_per_m2": 1.03, "asymmetry": 0.21, "Vzz_axis": "along its bonds to Ce and Y", "isotope": "14N", "quadrupole_coupling_size_MHz": 0.508, "highest_NQR_line_MHz": 0.408}, "N2": {"Vzz_1e21_V_per_m2": 1.1, "asymmetry": 0.15, "Vzz_axis": "along its bonds to Ce and Y", "isotope": "14N", "quadrupole_coupling_size_MHz": 0.541, "highest_NQR_line_MHz": 0.426}}}, "ground_state": {"method": "r²SCAN", "program": "dft", "energy_above_hull_meV_per_atom": 18, "magnetic_order": "antiferromagnetic", "kind_of_order_is_decided_in_this_method": false}, "notes_on_the_results": {"notes": ["In 10²¹ V/m², Vzz comes out as +10.3 (asymmetry 0.42) at Ce1 and +6.04 (asymmetry 0.79) at Ce2. That isn't given as a value, since the f shell may be partly filled, and this calculation can't be relied on for which of its orbitals are filled.", "By Löwdin's projections, N1's p orbital along the axis of Vzz holds 1.37 electrons, and the two across it 1.38 each on average; N2's p orbital along the axis of Vzz holds 1.37 electrons, and the two across it 1.38 each on average. These counts move charge from anions to cations, so they compare only between sites with like neighbours, and to about 0.03 electron. In our tests an imbalance of under 0.2 electron followed the gradient poorly.", "At La and Y, a coarser mesh of k-points may change the gradient by up to a quarter, or by 0.04 × 10²¹ V/m² where it is small.", "The remaining notes are on the crystal's structure and ground state.", "The magnetic order is undecided, since the lowest states are too close to rank with confidence."]}, "run_times": {"this_property": ["r²SCAN single point with electric field gradients, 2 runs (24 atoms, spin-polarised): 4.2 min (256 k-points) and 6.7 min (500 k-points) on 16 vCPUs (Intel Xeon).", "r²SCAN single point (24 atoms, 256 k-points, spin-polarised): 2.0 min on 16 vCPUs (AMD EPYC).", "Together these used 3.4 vCPU-hours."]}}